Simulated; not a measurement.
{"material": "amorphous SiO₂/largely crystalline HfO₂ with an oxide layer of 75% Lu and 25% Sc", "family": "dipole layers between amorphous silica and largely crystalline hafnia", "design": {"dopant": "Sc", "codopant": "Lu", "share": 75}, "added_cations_1e14_per_cm2": {"Lu": 5.44, "Sc": 1.81}, "method": "Learned potentials made this structure. NEP89 quenched the two films, and PET-MAD relaxed them, and then, with every mass set to 25 u, melted the middle of the stack at 5000 K, held it at 3200 K for 4.5 ps, cooled it to 1400 K in 9 ps and then to 100 K, and relaxed it. r²SCAN at 500 eV (PAW, Γ point, dipole correction) then relaxed it for up to 12 steps, towards 0.12 eV/Å. Atoms tagged 0 stayed where the potentials put them, and those tagged 2 moved as one body. The undoped stacks' and crystalline oxides' values were calculated beforehand in the DFT code, with the same PAW files. A threshold shift is the vacuum step of a blank, which is the same stack with a layer of HfO₂, less this stack's.", "check_against_measurements": "This method missed its check: for six elements, differences between mean shifts were 0.32 V off, where 0.25 was allowed and predicting no change gives 0.44. That supports a large change's direction, and not its size. The other quantities are unchecked. No measured shift was compared for Lu. Measured with Sc alone, in other stacks: −0.05 V for a whole film of its oxide, with fixed charge taken out (Adachi et al., ECS Transactions 11(4), 157, 2007).", "limits": "There is no silicon channel, gate metal or fixed charge, and the layer was put at the interface by hand. The potentials have no explicit long-range electrostatics. PET-MAD's energies favour large dipoles more than r²SCAN's do, so it probably exaggerates differences between layers. The slab's free faces can set its gap. The melt's height is fixed by an assumed volume for each oxide, which the added thickness mostly repeats.", "note": "This is one small glass. Its step scatters from glass to glass by 0.6 to 1.2 V, depending on the layer, so only the mean of many is a prediction. A state's shares are as the DFT code divides it among the atoms, and another division would give other shares.", "zero_of_the_shifts": "The blank only adds HfO₂ to HfO₂, which should shift nothing, yet its vacuum step lies 0.26 ± 0.05 V from that of the stack with no layer, for an unknown cause. So the zero of these shifts is unsure by about that much, and those from the blank were mostly more negative than the measured ones. This layer's mean shift is negative from the blank and positive from the stack with no layer, so the calculation doesn't show which way it moves a threshold.", "threshold_shift_of_all_cells_V": {"mean": -0.256, "standard_error": 0.078, "cells": 124, "mean_from_the_stack_with_no_layer": 0.012}, "r2SCAN": {"vacuum_step_hafnia_less_silica_eV": -0.046, "slab_gap_eV": 3.254, "highest_filled_state_shares": {"O": 0.95, "Si": 0.0, "Hf": 0.05, "Lu": 0.0, "Sc": 0.0}, "lowest_empty_state_shares": {"O": 0.57, "Si": 0.42, "Hf": 0.0, "Lu": 0.01, "Sc": 0.0}, "threshold_shift_V": -0.702, "largest_force_left_eV_per_angstrom": 0.107, "dopants": {"Lu": {"effective_coordination_number": 5.09, "oxygen_bond_angstrom": 2.193, "share_of_its_oxygens_on_Si": 0.4, "share_of_its_oxygens_on_Hf": 0.6}, "Sc": {"effective_coordination_number": 4.72, "oxygen_bond_angstrom": 2.076, "share_of_its_oxygens_on_Si": 0.7, "share_of_its_oxygens_on_Hf": 0.3}}, "Si_O_Si_bridges": 41, "oxygens_on_one_Si": 13, "O_O_bonds": 0}, "structure_from_the_learned_potentials": {"cell_angstrom": [10.5, 10.5, 29.0], "elements": "O Si Si O Si Si O O O O O O O O Si Si O Si O O Si O Si O O O O O O O O O Si Si Si Si O Si O O O O O O O O O Si Si Si O O Si O Si Si Si O O Si O Si O O O O O O O O Si O O O O Hf O Hf Hf O O Hf O O Hf O O O O O O O O O Hf O O O O Hf Hf O Hf Hf Hf O O Hf O Hf O O Hf Hf Hf O Hf O Hf Hf O Hf O O O O O O O O O O O O Hf O O Hf O O Hf Hf O O O O Lu O Lu Lu O Lu Lu O O O Lu Sc O O O Sc O O", "tags": "00111101010010011110101010000111100000111001111110000100010111100000100121211221211121122222111212121221122221222221121211111112212111122221121211111111111111111111", "positions_angstrom": [[3.792, 8.636, 7.768], [7.759, 6.128, 6.035], [9.864, 1.398, 9.682], [4.515, 3.463, 11.985], [0.016, 8.773, 9.037], [1.218, 8.001, 11.721], [2.529, 9.743, 5.839], [4.062, 4.953, 9.886], [0.84, 8.974, 7.642], [9.504, 7.533, 8.881], [9.82, 1.981, 8.171], [0.315, 0.647, 6.151], [1.063, 8.406, 10.183], [5.934, 2.507, 5.745], [5.158, 8.145, 8.51], [7.475, 1.222, 11.684], [8.498, 2.325, 16.277], [3.167, 1.038, 9.222], [7.776, 0.034, 12.68], [5.305, 6.587, 8.127], [1.02, 9.28, 14.284], [7.894, 6.068, 7.646], [3.712, 4.724, 11.421], [7.062, 10.428, 5.699], [6.858, 2.516, 12.441], [6.581, 5.103, 5.587], [7.075, 1.338, 7.897], [5.059, 8.904, 5.462], [7.426, 7.683, 5.626], [4.957, 8.096, 10.134], [5.159, 8.621, 12.705], [6.297, 0.712, 10.525], [5.345, 2.564, 13.082], [0.003, 4.905, 6.174], [1.467, 10.311, 6.924], [2.9, 5.617, 5.968], [6.392, 8.9, 7.767], [5.436, 4.038, 6.052], [7.958, 8.586, 15.437], [2.838, 8.31, 11.914], [8.557, 1.704, 10.582], [0.161, 3.307, 6.021], [8.515, 2.015, 5.848], [2.106, 4.194, 11.557], [0.592, 9.144, 12.722], [0.419, 2.335, 10.569], [2.858, 2.482, 9.864], [1.87, 6.528, 15.554], [6.046, 1.095, 9.042], [7.073, 1.446, 6.278], [10.377, 5.223, 7.773], [4.625, 1.343, 8.476], [3.629, 8.592, 6.132], [8.999, 5.132, 10.012], [6.535, 8.962, 6.128], [9.963, 1.967, 6.551], [4.356, 5.309, 8.392], [2.237, 1.636, 12.424], [9.2, 5.596, 5.453], [1.927, 2.554, 11.18], [3.324, 10.488, 10.386], [4.355, 7.741, 11.651], [9.965, 10.276, 9.504], [1.372, 5.433, 5.5], [4.016, 4.548, 5.381], [2.956, 5.472, 7.594], [5.168, 4.098, 7.668], [2.117, 0.875, 7.998], [5.15, 3.392, 14.449], [3.246, 7.139, 5.56], [9.157, 5.873, 8.626], [0.703, 6.56, 12.063], [4.313, 7.573, 23.619], [9.718, 3.975, 17.893], [0.816, 10.387, 23.574], [4.254, 2.783, 18.249], [4.091, 3.897, 19.941], [0.815, 3.767, 22.084], [4.316, 9.019, 22.097], [7.753, 8.845, 20.042], [6.067, 5.182, 21.602], [0.769, 8.043, 18.198], [4.635, 0.716, 18.629], [1.032, 2.34, 16.312], [4.314, 3.766, 22.086], [4.167, 6.153, 12.035], [3.42, 6.25, 15.138], [6.067, 10.432, 21.612], [0.814, 5.133, 23.559], [7.812, 10.387, 23.573], [7.817, 5.134, 23.559], [2.565, 5.181, 21.603], [7.614, 6.249, 18.952], [8.157, 3.802, 19.914], [2.906, 10.305, 19.466], [7.812, 2.329, 23.615], [6.574, 0.345, 15.742], [7.812, 7.574, 23.618], [4.547, 4.451, 16.923], [6.064, 6.429, 23.189], [7.963, 7.034, 16.742], [4.313, 2.327, 23.617], [0.815, 9.021, 22.099], [2.679, 5.368, 19.486], [8.162, 2.534, 18.315], [2.565, 2.652, 21.802], [9.565, 7.906, 21.807], [7.815, 9.02, 22.098], [9.563, 10.433, 21.617], [6.16, 7.394, 19.667], [6.064, 7.906, 21.806], [2.564, 10.433, 21.615], [9.564, 6.428, 23.189], [9.563, 1.186, 23.198], [2.564, 6.429, 23.189], [3.609, 1.898, 16.421], [9.526, 5.343, 19.392], [0.815, 2.329, 23.614], [0.883, 2.774, 18.332], [6.064, 1.182, 23.196], [0.763, 9.319, 19.898], [9.234, 10.137, 19.478], [2.088, 9.719, 17.697], [2.407, 1.705, 19.064], [0.817, 4.054, 19.967], [2.191, 6.97, 17.135], [9.788, 6.717, 17.71], [9.564, 2.654, 21.803], [4.319, 10.385, 23.571], [6.364, 8.241, 17.87], [4.316, 5.133, 23.559], [4.362, 6.54, 18.872], [8.32, 5.263, 15.859], [6.126, 6.319, 16.103], [5.769, 10.152, 17.386], [9.565, 5.181, 21.602], [6.063, 2.654, 21.803], [7.813, 3.768, 22.084], [2.565, 7.907, 21.807], [6.264, 2.887, 17.84], [4.451, 7.035, 16.81], [2.564, 1.184, 23.197], [2.392, 4.128, 17.897], [0.815, 7.573, 23.618], [0.176, 10.27, 15.226], [1.184, 5.089, 15.402], [8.763, 0.083, 16.178], [4.507, 8.971, 16.324], [6.474, 9.599, 14.033], [6.436, 4.126, 15.996], [4.928, 0.986, 13.179], [3.056, 3.834, 15.621], [9.861, 3.849, 15.386], [9.739, 3.877, 13.35], [4.344, 8.95, 19.983], [9.686, 9.287, 17.735], [10.284, 4.75, 11.657], [3.345, 10.478, 12.465], [9.902, 1.486, 18.977], [0.988, 6.572, 19.582], [7.685, 0.443, 18.241], [2.152, 0.578, 16.124], [2.495, 10.002, 14.342], [1.056, 7.769, 14.92]]}, "structure_after_r2SCAN": {"cell_angstrom": [10.5, 10.5, 29.0], "elements": "O Si Si O Si Si O O O O O O O O Si Si O Si O O Si O Si O O O O O O O O O Si Si Si Si O Si O O O O O O O O O Si Si Si O O Si O Si Si Si O O Si O Si O O O O O O O O Si O O O O Hf O Hf Hf O O Hf O O Hf O O O O O O O O O Hf O O O O Hf Hf O Hf Hf Hf O O Hf O Hf O O Hf Hf Hf O Hf O Hf Hf O Hf O O O O O O O O O O O O Hf O O Hf O O Hf Hf O O O O Lu O Lu Lu O Lu Lu O O O Lu Sc O O O Sc O O", "tags": "00111101010010011110101010000111100000111001111110000100010111100000100121211221211121122222111212121221122221222221121211111112212111122221121211111111111111111111", "positions_angstrom": [[3.792, 8.636, 7.768], [7.759, 6.128, 6.035], [9.891, 1.396, 9.679], [4.481, 3.566, 12.003], [0.034, 8.769, 9.045], [1.274, 8.132, 11.738], [2.529, 9.743, 5.839], [4.082, 4.996, 9.888], [0.84, 8.974, 7.642], [9.519, 7.529, 8.88], [9.82, 1.981, 8.171], [0.315, 0.647, 6.151], [1.101, 8.388, 10.167], [5.934, 2.507, 5.745], [5.158, 8.145, 8.51], [7.496, 1.318, 11.67], [8.579, 2.907, 16.109], [3.163, 1.091, 9.207], [7.784, 0.198, 12.727], [5.305, 6.587, 8.127], [1.11, 9.634, 14.189], [7.894, 6.068, 7.646], [3.716, 4.833, 11.419], [7.062, 10.428, 5.699], [6.915, 2.697, 12.3], [6.581, 5.103, 5.587], [7.075, 1.338, 7.897], [5.059, 8.904, 5.462], [7.426, 7.683, 5.626], [4.974, 8.142, 10.123], [5.2, 8.833, 12.63], [6.273, 0.81, 10.551], [5.461, 2.76, 13.046], [0.003, 4.905, 6.174], [1.467, 10.311, 6.924], [2.9, 5.617, 5.968], [6.392, 8.9, 7.767], [5.436, 4.038, 6.052], [8.138, 9.091, 15.373], [2.882, 8.428, 11.923], [8.559, 1.71, 10.518], [0.161, 3.307, 6.021], [8.515, 2.015, 5.848], [2.107, 4.29, 11.494], [0.656, 9.337, 12.659], [0.447, 2.326, 10.552], [2.86, 2.554, 9.808], [2.088, 6.981, 15.453], [6.047, 1.151, 9.058], [7.073, 1.446, 6.278], [10.377, 5.223, 7.773], [4.625, 1.343, 8.476], [3.629, 8.592, 6.132], [8.99, 5.146, 10.012], [6.535, 8.962, 6.128], [9.963, 1.967, 6.551], [4.356, 5.309, 8.392], [2.31, 1.752, 12.392], [9.2, 5.596, 5.453], [1.946, 2.63, 11.141], [3.328, 10.555, 10.375], [4.393, 7.863, 11.661], [9.999, 10.272, 9.511], [1.372, 5.433, 5.5], [4.016, 4.548, 5.381], [2.956, 5.472, 7.594], [5.168, 4.098, 7.668], [2.117, 0.875, 7.998], [5.404, 3.735, 14.322], [3.246, 7.139, 5.56], [9.157, 5.873, 8.626], [0.759, 6.712, 12.172], [4.576, 8.145, 23.368], [9.942, 4.486, 17.697], [1.079, 10.959, 23.323], [4.443, 3.292, 18.025], [4.304, 4.424, 19.684], [1.078, 4.339, 21.833], [4.579, 9.591, 21.846], [8.02, 9.345, 19.789], [6.33, 5.754, 21.352], [1.019, 8.565, 17.946], [4.823, 1.231, 18.356], [1.078, 2.724, 16.18], [4.578, 4.338, 21.836], [4.187, 6.26, 12.022], [3.616, 6.845, 14.927], [6.33, 11.004, 21.362], [1.078, 5.705, 23.308], [8.076, 10.959, 23.323], [8.08, 5.706, 23.308], [2.828, 5.753, 21.352], [7.865, 6.743, 18.706], [8.391, 4.361, 19.705], [3.126, 10.796, 19.223], [8.076, 2.901, 23.364], [6.752, 0.866, 15.614], [8.076, 8.146, 23.367], [4.796, 4.961, 16.674], [6.327, 7.001, 22.938], [8.178, 7.492, 16.581], [4.576, 2.899, 23.366], [1.078, 9.593, 21.849], [2.889, 5.891, 19.206], [8.361, 3.062, 18.159], [2.829, 3.224, 21.551], [9.828, 8.478, 21.557], [8.078, 9.592, 21.847], [9.827, 11.005, 21.367], [6.395, 7.838, 19.491], [6.327, 8.478, 21.555], [2.827, 11.005, 21.364], [9.827, 7.0, 22.938], [9.826, 1.758, 22.947], [2.828, 7.001, 22.938], [3.711, 2.406, 16.175], [9.792, 5.886, 19.165], [1.078, 2.901, 23.363], [1.094, 3.262, 18.158], [6.327, 1.754, 22.945], [1.041, 9.859, 19.637], [9.488, 10.646, 19.235], [2.393, 10.165, 17.418], [2.605, 2.183, 18.866], [1.076, 4.611, 19.724], [2.477, 7.337, 17.042], [10.033, 7.247, 17.5], [9.827, 3.226, 21.553], [4.582, 10.957, 23.32], [6.536, 8.66, 17.681], [4.579, 5.705, 23.309], [4.627, 7.013, 18.676], [8.582, 5.765, 15.643], [6.368, 6.779, 15.828], [6.047, 10.627, 17.27], [9.829, 5.753, 21.351], [6.326, 3.226, 21.552], [8.077, 4.34, 21.834], [2.828, 8.479, 21.556], [6.455, 3.401, 17.702], [4.743, 7.501, 16.604], [2.828, 1.756, 22.946], [2.618, 4.578, 17.639], [1.078, 8.145, 23.367], [0.309, 10.782, 14.953], [1.443, 5.534, 15.206], [8.927, 0.627, 15.927], [4.936, 9.411, 15.954], [6.4, 9.827, 14.153], [6.731, 4.551, 15.8], [5.01, 1.205, 13.222], [3.342, 4.338, 15.375], [10.099, 4.292, 15.292], [9.845, 4.002, 13.284], [4.614, 9.485, 19.716], [9.983, 9.873, 17.479], [10.357, 4.922, 11.626], [3.494, 10.623, 12.422], [10.08, 2.027, 18.823], [1.212, 7.13, 19.374], [7.895, 0.943, 18.052], [2.282, 1.067, 15.893], [2.629, 10.233, 14.245], [1.113, 8.221, 15.04]]}, "run_times": ["melt and quench of 2 cells with the learned potential PET-MAD, 64 runs (164 atoms): 2,024 to 5,140 s each on 4 vCPUs (AMD EPYC, Intel Xeon).", "r²SCAN relaxation, 128 runs (164 atoms): 130 to 1,020 s each on 16 vCPUs (AMD EPYC, Intel Xeon).", "HSE06 single point, 4 runs (164 atoms): 425 to 596 s each on 16 vCPUs (AMD EPYC)."]}